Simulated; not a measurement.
{"formula": "Li2Be2O3", "space_group": "C2/c", "property": "refractive index and optical absorption", "method": {"name": "r²SCAN by independent particles, moved to HSE06's gap, without excitons, local fields, phonons or spin–orbit coupling", "program": "dft", "known_error": "In our tests on 54 crystals with direct gaps over 1.2 eV, it missed the refractive index measured below the gap by 3% on average, while Abbe numbers were about a quarter too high, and absorption near the edge was often only half the measured."}, "notes": ["The onsets rest on HSE06's gap, which is too narrow in such oxides, and leave out excitons, which lower a real edge and so take back some of that error: little of it in MgO, and more than all of it in cubic Li₂O.", "The remaining notes are on the crystal's structure and ground state.", "The gap in r²SCAN is typically 20 to 30% too narrow, by our tests."], "values": {"refractive_index_at_long_wavelengths": 1.64, "electronic_permittivity": 2.7, "refractive_index_at_589_nm": 1.66, "refractive_index_at_589_nm_by_polarisation": {"along b": 1.65, "at 7° from c": 1.65, "nearly perpendicular to the bc plane": 1.67}, "birefringence_at_long_wavelengths": 0.016, "birefringence_at_589_nm": 0.017, "abbe_number": 85, "onset_of_direct_absorption_at_1_per_μm_eV": 8.52, "onset_above_band_gap_eV": 0.04, "onset_of_direct_absorption_at_10_per_μm_eV": 9.04, "direct_absorption_at_589_nm_per_μm": 0, "efficiency_of_an_ideal_solar_cell_0.5_μm_thick_by_direct_absorption_percent": 0.0}, "structure": {"cell": {"a": 10.525, "b": 9.002, "c": 4.77, "beta": 116.23}, "sites": [["Li", "4e", 0, 0.0758, 0.25], ["Li", "4e", 0, 0.7832, 0.25], ["Li", "8f", 0.0876, 0.4126, 0.6199], ["Be", "8f", 0.1809, 0.2366, 0.2586], ["Be", "8f", 0.209, 0.0752, 0.7959], ["O", "8f", 0.1227, 0.3851, 0.0564], ["O", "8f", 0.1459, 0.2173, 0.5574], ["O", "8f", 0.149, 0.0771, 0.0678]], "relaxed_in": "r²SCAN", "starting_structure": "a calculated one from the Alexandria database"}, "ground_state": {"method": "r²SCAN", "program": "dft", "energy_above_hull_meV_per_atom": 9, "magnetic_order": "none"}, "notes_on_the_results": {"notes": ["Every transition is moved up by 1.02 eV, which makes the least direct gap 8.47 eV, as in HSE06. That is also its band gap.", "The transition across r²SCAN's least direct gap, at Γ, is allowed: its Kane energy 2|p|²/m is 2.51 eV, as a mean over polarisations.", "Some polarisation reaches 1 per μm at 8.48 eV, and at 8.88 eV all of them do, a spread of 0.40 eV. The first polarisation lies nearly perpendicular to the ab plane and the last along b, 90° apart.", "Up to 15 eV, the mean ε₂, smoothed by 0.1 eV, has a peak of 3.3 at 12.0 eV."]}, "run_times": {"this_property": ["HSE06 single point with band energies (28 atoms, 24 k-points, bands at 1 k-point): 8 s on 16 vCPUs (AMD EPYC).", "r²SCAN single point with independent-particle optics (28 atoms, 81 k-points, 120 bands, k·p interpolation between the k-points): 89 s on 4 vCPUs (Intel Xeon).", "r²SCAN single point with independent-particle optics (28 atoms, 81 k-points, 1 k-point for the optics, 47 empty bands): 35 s on 4 vCPUs (Intel Xeon).", "Together these used 10 vCPU-minutes."]}}